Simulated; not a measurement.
{"series": "Core levels after adsorption of H2O2 on bare oxides", "what_changes": "the oxide", "about": "These values are gathered from the members' own records, and the series may have further members that aren't given here. A pair of members is compared in the methods that have both. The methods disagree on it if two put it in opposite orders, each by more than any stated margin, and it's otherwise too close to tell if one is within that margin. Signs are counted likewise. A percentage is null where the mean size is within the margin. Agreement between methods doesn't show that they're right.", "quantities": [{"quantity": "O 1s binding energy from the clean face's vacuum level, in eV", "methods_and_checks": ["Plane-wave PAW DFT in VASP 6.6.1, as the difference of total energies with and without a core hole, corrected on a surface for the hole's periodic images. Each functional takes the same structure, which r²SCAN+rVV10 in our DFT code relaxed, mostly from a learned potential's proposal. Each element's binding energies are tied to one measured line, so the functionals' agreement on their size shows little, and it's their changes between members that test them. The runs have a frozen core, and on our test molecules r²SCAN's 2p shifts of Al, Si, P and S were on average 6 to 7% larger than all-electron PySCF's, by up to 0.6 eV, and some metals' were off by as large a share or more. A small shift whose initial- and final-state parts nearly cancel can be off by a larger one. A member with unlike atoms of an element gives the sort that its note names. Unless the quantity names an element, that atom can be of another element from one member to the next, as the one that binds comes first. Outside metals each face has its own zero, its vacuum level, so a change of binding energy between faces includes that of their potentials, and spectra wouldn't show it as it stands. Members can differ in their site and coverage, and their own records have the known errors."], "members": [{"member": "bare MgO(100)", "note": "1s of O in H2O2, bonded to H and O, and to Mg of the surface; its own record has a doubt. Its energy was slow to settle, probably as electrons drifted into a level that the hole pulls down, so every functional's value may include some or all of that transfer.", "r²SCAN": 537.65, "HSE06": 537.79, "PBEsol": 537.71}, {"member": "bare α-Al₂O₃(0001)", "note": "1s of O in H2O2, bonded to H and O, and to Al of the surface; its own record has a doubt. Its energy was slow to settle, probably as electrons drifted into a level that the hole pulls down, so every functional's value may include some or all of that transfer. Its values, but for PBEsol's, are from a second start, which stops sooner, with less transfer of electrons, and where a transfer is real the first may be the better.", "HSE06": 540.87, "PBEsol": 540.69}, {"member": "bare anatase TiO₂(101)", "note": "1s of O in H2O2, bonded to H and O, and to Ti of the surface; its own record has a doubt. Its energy was slow to settle, probably as electrons drifted into a level that the hole pulls down, so every functional's value may include some or all of that transfer.", "HSE06": 539.99, "PBEsol": 539.84}, {"member": "bare monoclinic ZrO₂(-111)", "note": "1s of O in H2O2, bonded to H and O, and to Zr of the surface; its own record has a doubt; its sort is unchecked against measurements. Its energy was slow to settle, probably as electrons drifted into a level that the hole pulls down, so every functional's value may include some or all of that transfer.", "r²SCAN": 538.5, "HSE06": 538.56, "PBEsol": 538.56}, {"member": "bare monoclinic HfO₂(-111)", "note": "1s of O in H2O2, bonded to H and O, and to Hf of the surface; its own record has a doubt; its sort is unchecked against measurements. Its energy was slow to settle, probably as electrons drifted into a level that the hole pulls down, so every functional's value may include some or all of that transfer.", "r²SCAN": 538.3, "HSE06": 538.34, "PBEsol": 538.38}]}, {"quantity": "shift from free H2O2's O bonded to H and O, in eV", "methods_and_checks": ["Plane-wave PAW DFT in VASP 6.6.1, as the difference of total energies with and without a core hole, corrected on a surface for the hole's periodic images. Each functional takes the same structure, which r²SCAN+rVV10 in our DFT code relaxed, mostly from a learned potential's proposal. Each element's binding energies are tied to one measured line, so the functionals' agreement on their size shows little, and it's their changes between members that test them. The runs have a frozen core, and on our test molecules r²SCAN's 2p shifts of Al, Si, P and S were on average 6 to 7% larger than all-electron PySCF's, by up to 0.6 eV, and some metals' were off by as large a share or more. A small shift whose initial- and final-state parts nearly cancel can be off by a larger one. A member with unlike atoms of an element gives the sort that its note names. Unless the quantity names an element, that atom can be of another element from one member to the next, as the one that binds comes first. Outside metals each face has its own zero, its vacuum level, so a change of binding energy between faces includes that of their potentials, and spectra wouldn't show it as it stands. Members can differ in their site and coverage, and their own records have the known errors."], "members": [{"member": "bare MgO(100)", "note": "1s of O in H2O2, bonded to H and O, and to Mg of the surface; counted from free H2O2's O bonded to H and O; its own record has a doubt. Its energy was slow to settle, probably as electrons drifted into a level that the hole pulls down, so every functional's value may include some or all of that transfer.", "r²SCAN": -3.22, "HSE06": -3.1, "PBEsol": -3.26}, {"member": "bare α-Al₂O₃(0001)", "note": "1s of O in H2O2, bonded to H and O, and to Al of the surface; counted from free H2O2's O bonded to H and O; its own record has a doubt. Its energy was slow to settle, probably as electrons drifted into a level that the hole pulls down, so every functional's value may include some or all of that transfer. Its values, but for PBEsol's, are from a second start, which stops sooner, with less transfer of electrons, and where a transfer is real the first may be the better.", "HSE06": -0.02, "PBEsol": -0.28}, {"member": "bare anatase TiO₂(101)", "note": "1s of O in H2O2, bonded to H and O, and to Ti of the surface; counted from free H2O2's O bonded to H and O; its own record has a doubt. Its energy was slow to settle, probably as electrons drifted into a level that the hole pulls down, so every functional's value may include some or all of that transfer.", "HSE06": -0.91, "PBEsol": -1.13}, {"member": "bare monoclinic ZrO₂(-111)", "note": "1s of O in H2O2, bonded to H and O, and to Zr of the surface; counted from free H2O2's O bonded to H and O; its own record has a doubt; its sort is unchecked against measurements. Its energy was slow to settle, probably as electrons drifted into a level that the hole pulls down, so every functional's value may include some or all of that transfer.", "r²SCAN": -2.38, "HSE06": -2.33, "PBEsol": -2.42}, {"member": "bare monoclinic HfO₂(-111)", "note": "1s of O in H2O2, bonded to H and O, and to Hf of the surface; counted from free H2O2's O bonded to H and O; its own record has a doubt; its sort is unchecked against measurements. Its energy was slow to settle, probably as electrons drifted into a level that the hole pulls down, so every functional's value may include some or all of that transfer.", "r²SCAN": -2.57, "HSE06": -2.55, "PBEsol": -2.59}]}, {"quantity": "shift from the substrate's own line, of a surface atom that the species has changed, in eV", "methods_and_checks": ["Plane-wave PAW DFT in VASP 6.6.1, as the difference of total energies with and without a core hole, corrected on a surface for the hole's periodic images. Each functional takes the same structure, which r²SCAN+rVV10 in our DFT code relaxed, mostly from a learned potential's proposal. Each element's binding energies are tied to one measured line, so the functionals' agreement on their size shows little, and it's their changes between members that test them. The runs have a frozen core, and on our test molecules r²SCAN's 2p shifts of Al, Si, P and S were on average 6 to 7% larger than all-electron PySCF's, by up to 0.6 eV, and some metals' were off by as large a share or more. A small shift whose initial- and final-state parts nearly cancel can be off by a larger one. A member with unlike atoms of an element gives the sort that its note names. Unless the quantity names an element, that atom can be of another element from one member to the next, as the one that binds comes first. Outside metals each face has its own zero, its vacuum level, so a change of binding energy between faces includes that of their potentials, and spectra wouldn't show it as it stands. Members can differ in their site and coverage, and their own records have the known errors."], "members": [{"member": "bare MgO(100)", "note": "2p3/2 of surface Mg bonded to 5 O, and to O of the species", "r²SCAN": 0.84, "HSE06": 0.9, "PBEsol": 0.81}, {"member": "bare α-Al₂O₃(0001)", "note": "2p3/2 of surface Al bonded to 3 O, and to O of the species", "r²SCAN": 0.15, "HSE06": 0.22, "PBEsol": 0.25}, {"member": "bare anatase TiO₂(101)", "note": "2p3/2 of surface Ti bonded to 5 O, and to O of the species", "r²SCAN": 0.02, "HSE06": 0.0, "PBEsol": 0.01}, {"member": "bare monoclinic ZrO₂(-111)", "note": "3d5/2 of surface Zr bonded to 6 O, and to O of the species; its sort is unchecked against measurements", "r²SCAN": 0.0, "HSE06": 0.04, "PBEsol": -0.02}, {"member": "bare monoclinic HfO₂(-111)", "note": "4f7/2 of surface Hf bonded to 6 O, and to O of the species; its sort is unchecked against measurements", "r²SCAN": 0.02, "HSE06": 0.06, "PBEsol": 0.0}], "agreement": {"margin": 0.1, "all methods": {"on_each_member's_sign": {"agree": 2, "disagree": 0, "too_close_to_tell": 3}, "on_each_pair's_order": {"agree": 7, "disagree": 0, "too_close_to_tell": 3}}, "HSE06 against r²SCAN": {"on_each_member's_sign": {"agree": 2, "disagree": 0, "too_close_to_tell": 3}, "on_each_pair's_order": {"agree": 7, "disagree": 0, "too_close_to_tell": 3}, "mean_difference": 0.038, "mean_absolute_difference_as_percent_of_the_mean_size": 22.3, "mean_absolute_difference_in_changes_between_members_as_percent_of_their_mean_size": 11.0}, "PBEsol against r²SCAN": {"on_each_member's_sign": {"agree": 2, "disagree": 0, "too_close_to_tell": 3}, "on_each_pair's_order": {"agree": 7, "disagree": 0, "too_close_to_tell": 3}, "mean_difference": 0.004, "mean_absolute_difference_as_percent_of_the_mean_size": 17.5, "mean_absolute_difference_in_changes_between_members_as_percent_of_their_mean_size": 14.9}}}]}